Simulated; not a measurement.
{"formula": "Pb2MnAlO2(BO3)2", "space_group": "P2_1/c", "property": "refractive index and optical absorption", "method": {"name": "r²SCAN+U by independent particles, moved to HSE06's gap, without excitons, local fields, phonons or spin–orbit coupling", "program": "dft", "known_error": "We have no test on magnets, and in our tests on 54 other crystals with direct gaps over 1.2 eV, it missed the refractive index measured below the gap by 3% on average."}, "notes": ["In a magnet one shift for all transitions is crude, and those within an ion's own shell, which colour many such crystals, are missing. If p, d or f levels of Pb form a band edge, spin–orbit coupling mixes them, which can brighten a weak or forbidden transition, though not one that parity forbids, and can shrink the spread between polarisations.", "The onsets share the error of HSE06's gap. In our tests on 44 magnetic insulators of 3d metals, HSE06 missed the measured gap, mostly an edge of absorption, by 0.7 eV on average, and was usually too wide.", "Coordinates of k are in the reciprocal axes of the conventional cell.", "The remaining notes are on the crystal's structure and ground state.", "In our tests on oxides, the gap in r²SCAN with a U missed measured ones by 0.5 eV on average, and was about as often too wide as too narrow.", "r²SCAN+U can choose the wrong magnetic order, or give one to a crystal that really has none."], "values": {"refractive_index_at_long_wavelengths": 1.99, "electronic_permittivity": 3.97, "refractive_index_at_589_nm": 2.04, "refractive_index_at_589_nm_by_polarisation": {"along b": 1.96, "at 60° from a": 2.05, "at 25° from c": 2.12}, "birefringence_at_long_wavelengths": 0.139, "birefringence_at_589_nm": 0.155, "abbe_number": 24, "onset_of_direct_absorption_at_1_per_μm_eV": 3.25, "onset_above_band_gap_eV": 0.23, "onset_of_direct_absorption_at_10_per_μm_eV": 3.86, "direct_absorption_at_589_nm_per_μm": 0, "efficiency_of_an_ideal_solar_cell_0.5_μm_thick_by_direct_absorption_percent": 2.4}, "structure": {"cell": {"a": 5.922, "b": 6.993, "c": 9.924, "beta": 124.27}, "sites": [["Pb", "4e", 0.094, 0.0668, 0.3593], ["Mn", "2a", 0, 0, 0], ["Al", "2b", 0.5, 0, 0], ["B", "4e", 0.5025, 0.7195, 0.2377], ["O", "4e", 0.1484, 0.098, 0.8897], ["O", "4e", 0.2242, 0.1694, 0.1868], ["O", "4e", 0.3685, 0.6653, 0.3092], ["O", "4e", 0.3753, 0.6825, 0.5941]], "relaxed_in": "r²SCAN+U (U = 1.7 eV on Mn)", "starting_structure": "a calculated one from the Materials Project"}, "ground_state": {"method": "r²SCAN+U", "program": "dft", "energy_above_hull_meV_per_atom": 0, "magnetic_order": "ferromagnetic"}, "notes_on_the_results": {"notes": ["Every transition is moved up by 1.43 eV, which makes the least direct gap 3.12 eV, as in HSE06. The band gap in HSE06 is 3.02 eV, and without phonons nothing is absorbed between the two.", "The transition across r²SCAN+U's least direct gap, at the zone-boundary point k = (0.5, 0, 0), is forbidden or nearly so: its Kane energy 2|p|²/m is under 0.01 eV. The first transition at that point whose mean Kane energy is 1 eV or more lies 2.40 eV higher.", "Some polarisation reaches 1 per μm at 3.15 eV, and at 3.70 eV all of them do, a spread of 0.54 eV. The first polarisation lies nearly perpendicular to the bc plane and the last at 11° from c, 84° apart.", "Up to 10 eV, the mean ε₂, smoothed by 0.1 eV, has peaks of 0.89 at 3.9 eV, 4.0 at 5.8 eV and 4.8 at 8.5 eV.", "Sunlight (AM1.5G) offers 1.8 mA/cm² above the band gap of 3.02 eV, of which a film 500 nm thick on a mirror, with no reflection at its front, absorbs 1.0 by direct transitions. With only the radiative loss of a perfect absorber with that gap, a film's efficiency would be 2.4%."]}, "run_times": {"this_property": ["HSE06 single point with band energies (28 atoms, 24 k-points, bands at 4 k-points, spin-polarised): 92 s on 16 vCPUs (Intel Xeon).", "r²SCAN+U single point with independent-particle optics (28 atoms, 128 k-points, 191 bands, k·p interpolation between the k-points, spin-polarised): 1.8 min on 16 vCPUs (Intel Xeon).", "r²SCAN+U single point with independent-particle optics (28 atoms, 128 k-points, 1 k-point for the optics, 49 empty bands, spin-polarised): 74 s on 16 vCPUs (Intel Xeon).", "Together these used 73 vCPU-minutes."]}}